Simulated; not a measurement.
{"formula": "BaSrZnF6", "space_group": "P-31c", "property": "relaxed structure and formation energy", "method": {"name": "r²SCAN", "program": "dft", "known_error": "On oxides and halides in our tests, it missed measured formation enthalpies by 0.07 eV per atom and volumes by 1% on average. Its competing phases and elements may have used any of our builds. Put on one zero, their energies agreed within 0.13 meV per atom in nine of ten, but about one magnetic run in fifty ended in another state."}, "notes": ["A learned potential took the relaxation's first steps, and DFT finished it. No distortion of lower symmetry was looked for, except any that an order of spins or orbitals brings, so the crystal may be unstable against one.", "The hull is built from a list of measured and predicted phases of these elements, in the same method. Most of those were relaxed by a learned potential and then loosely by DFT, which in a few left the potential's cell as it was.", "The formation energy is relative to bcc Ba, fcc Sr (ferromagnetic in r²SCAN, unlike the real metal; the moments lower that metal by about 8 meV per Sr atom), hcp Zn and F₂ molecules.", "Our list of phases has no other structure of this formula, so none was compared.", "The gap of a halide in r²SCAN is typically 25 to 35% too narrow, by our tests."], "values": {"formation_energy_eV_per_atom": -3.576, "energy_above_hull_meV_per_atom": 111, "cohesive_energy_eV_per_atom": 4.75, "band_gap_eV": 5.8, "gap_is_direct": true, "least_direct_gap_eV": 5.8, "density_g_per_cm3": 4.16, "volume_Å3_per_atom": 17.93, "magnetic_order": "none", "dimensions_of_bonding": 3, "is_polar": false, "nearest_neighbours_Å": {"Zn–F": 2.05, "Sr–F": 2.4, "Ba–F": 2.62}, "neighbours": {"Ba": "6 F at 2.62 Å [BaF₆ octahedron]", "Sr": "6 F at 2.40 Å [SrF₆ octahedron, angles 73 to 99°]", "Zn": "6 F at 2.05 Å [ZnF₆ octahedron]", "F": "1 Zn at 2.05 Å, 1 Sr at 2.40 Å and 1 Ba at 2.62 Å"}, "shortest_distances_of_other_pairs_Å": {"Sr–Zn": 3.41}, "lowest_mixture_of_other_formulas": [{"formula": "Ba6Zn7F26", "space_group": "C2/m", "share_of_atoms": 0.619, "formation_energy_eV_per_atom": -3.351, "structure_is_from": "the Materials Project"}, {"formula": "SrF2", "space_group": "Fm-3m", "share_of_atoms": 0.333, "formation_energy_eV_per_atom": -4.24, "structure_is_from": "the Materials Project"}, {"formula": "BaF2", "space_group": "Fm-3m", "share_of_atoms": 0.048, "formation_energy_eV_per_atom": -4.183, "structure_is_from": "the Materials Project"}], "energy_above_that_mixture_meV_per_atom": 111}, "structure": {"cell": {"a": 5.899, "c": 10.711}, "sites": [["Ba", "2b", 0, 0, 0], ["Sr", "2c", "1/3", "2/3", 0.25], ["Zn", "2d", "2/3", "1/3", 0.25], ["F", "12i", 0.0457, 0.3807, 0.6427]], "relaxed_in": "r²SCAN", "before_relaxation": {"source": "a calculated one from the Alexandria database", "space_group": "P-31c", "cell": {"a": 5.973, "c": 10.879}, "sites": [["Ba", "2b", 0, 0, 0], ["Sr", "2c", "1/3", "2/3", 0.25], ["Zn", "2d", "2/3", "1/3", 0.25], ["F", "12i", 0.0428, 0.3787, 0.6424]]}}, "notes_on_the_results": {"notes": ["Through its 6 F, Ba shares corners with 6 Sr and 6 Zn. Through its 6 F, Sr shares edges with 3 Zn, and corners with 6 Ba. Through its 6 F, Zn shares edges with 3 Sr, and corners with 6 Ba.", "No moments survive from a start with parallel spins.", "The band gap is direct, at Γ."]}, "run_times": {"relaxation_and_ground_state": ["The learned potential PET-MAD, first guess at the structure, which DFT may not use (18 atoms): 14 s on 4 vCPUs (AMD EPYC).", "r²SCAN single point, 2 runs (18 atoms): 14 s (150 k-points) and 19 s (48 k-points, spin-polarised) on 4 vCPUs (AMD EPYC).", "r²SCAN relaxation (18 atoms, 48 k-points, 4 steps): 8 s on 16 vCPUs (AMD EPYC).", "r²SCAN single point with band energies (18 atoms, 48 k-points, bands at 38 k-points): 6 s on 16 vCPUs (AMD EPYC).", "r²SCAN single point with band energies (18 atoms, 48 k-points, bands at 3 k-points): 9 s on 4 vCPUs (AMD EPYC).", "Together these used 7.5 vCPU-minutes."]}}